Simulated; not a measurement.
{"formula": "IrPSe", "space_group": "Pmn2_1", "property": "electric field gradients and quadrupole couplings", "method": {"name": "r²SCAN", "program": "dft", "known_error": "These runs use's own PAW data, which differ from the ground state's."}, "notes": ["The gradients are for atoms at rest. Vzz is the tensor's principal value of largest size. A coupling is the size of eQVzz/h, for the isotope's tabulated quadrupole moment Q (Stone, IAEA, INDC(NDS)-0833, 2021).", "Spin–orbit coupling is left out, which can move the gradients at and beside Ir. In our tests it moved some heavy elements' by next to nothing, and Bi's in Bi₂Se₃ by over half."], "caution": "Some of these results are doubtful; see the notes after them.", "structure": {"cell": {"a": 3.687, "b": 4.769, "c": 5.824}, "sites": [["Ir", "2a", 0, 0.2242, 0], ["P", "2a", 0, 0.0421, 0.3725], ["Se", "2a", 0, 0.4426, 0.6112]], "relaxed_in": "r²SCAN", "starting_structure": "a calculated one from the Alexandria database"}, "values": {"sites": {"Ir": {"Vzz_1e21_V_per_m2": 5.36, "asymmetry": 0.42, "Vzz_axis": "at 82° to its shortest bond (to P)", "isotope": "191Ir", "quadrupole_coupling_size_MHz": 106, "highest_NQR_line_MHz": 54.4}, "P": {"Vzz_1e21_V_per_m2": 10.6, "asymmetry": 0.05}, "Se": {"Vzz_1e21_V_per_m2": 15.9, "asymmetry": 0.94}}}, "ground_state": {"method": "r²SCAN", "program": "dft", "energy_above_hull_meV_per_atom": 48, "magnetic_order": "none"}, "notes_on_the_results": {"notes": ["By Löwdin's projections in the DFT code, Ir's d orbitals hold 7.97 electrons, and dxy + dx²−y² − (dxz + dyz)/2 − dz² is −0.03, with z along the axis of Vzz. These counts move charge from anions to cations, so they compare only between sites with like neighbours, and to about 0.03 electron. A positive imbalance makes Vzz more positive, but uneven p orbitals, which aren't counted, often outweigh it.", "The gradient at Ir is less sure than the known error says.", "Where the asymmetry is near 1, Vzz's sign and axis say little.", "The remaining notes are on the crystal's structure and ground state.", "The crystal lies 48 meV per atom above another structure of this formula, one from our own calculations in space group Pca2_1.", "At its size, the gap in r²SCAN is typically 20 to 40% too narrow, by our tests, and can be under half the real one."]}, "run_times": {"this_property": ["r²SCAN single point with electric field gradients (6 atoms, 360 k-points): 25 s on 4 vCPUs (Intel Xeon).", "r²SCAN single point (6 atoms, 360 k-points): 15 s on 4 vCPUs (Intel Xeon).", "Together these used 2.7 vCPU-minutes."]}}